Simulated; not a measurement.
{"formula": "Sr3(AsO4)2", "space_group": "R-3m", "property": "surface energy and band edges", "of": {"face": "(0 0 0 1)", "termination": "Sr, with 3 O at 0.58 Å beneath it as cut"}, "method": {"name": "r²SCAN on a slab, with HSE06 for the band edges that are marked so", "program": "dft", "known_error": "In our tests on ten faces, ionisation energies were on average 0.4 eV off in HSE06 and 0.8 in r²SCAN, and up to 1.1 and 1.7 too low (MgO), and seven faces' affinities 0.3 and 0.4 eV off on average, and up to 0.9 and 1.2; the surface energy is untested."}, "notes": ["The cut breaks 22.2 Sr–O (2.62 Å) bonds per nm², for the two new faces together.", "The slab is bare and stoichiometric. A learned potential (PET-OMat) chose its cut and starting positions, from which r²SCAN relaxed it, with its middle held. A reconstruction may have been missed.", "The remaining notes are on the crystal's structure and ground state.", "The gap in r²SCAN is typically 20 to 30% too narrow, by our tests."], "caution": "The crystal's structure or ground state is in some doubt; see the notes after the results.", "values": {"surface_energy_J_per_m2": 0.69, "ionisation_energy_eV": 4.92, "electron_affinity_eV": -0.11, "ionisation_energy_hse06_eV": 5.71, "electron_affinity_hse06_eV": -0.44, "tensile_surface_stress_averaged_over_directions_N_per_m": 0.0, "outer_atoms_move_out_from_slab_middle_A": {"Sr": -0.18}}, "structure": {"cell": {"a": 5.588, "c": 20.064}, "sites": [["Sr", "3a", 0, 0, 0], ["Sr", "6c", 0, 0, 0.2033], ["As", "6c", 0, 0, 0.4062], ["O", "6c", 0, 0, 0.3226], ["O", "18h", 0.1649, 0.8351, 0.5656]], "relaxed_in": "r²SCAN", "starting_structure": "a calculated one from the Materials Project", "slab": {"atoms": 39, "thickness_A": 20.1, "surface_cell": {"a": 5.59, "b": 5.59, "gamma": 120.0}}}, "ground_state": {"method": "r²SCAN", "program": "dft", "energy_above_hull_meV_per_atom": 0, "magnetic_order": "none"}, "notes_on_the_results": {"notes": ["The slab's lowest empty level lies 0.6 eV below the crystal's conduction band. It isn't counted as a state of the face, since it is bound by under 0.7 eV, if at all, and so probably spreads into the vacuum.", "The remaining notes are on the crystal's structure and ground state.", "Learned potentials relaxed some other structures of this formula and put them higher, and DFT didn't calculate them, so one may still be lower."]}, "run_times": {"this_property": ["The learned potential PET-OMat, first guess at the structure, which DFT may not use (13 atoms): 6 s on 4 vCPUs (Intel Xeon).", "The learned potential PET-OMat, screening and relaxations of candidate slabs, 3 runs (at most 128 atoms): from 2.9 min (1 face) to 13 min (14 faces) on 16 vCPUs (AMD EPYC), summing to 20 min.", "r²SCAN relaxation in a fixed cell (26 atoms, 9 k-points, cell with vacuum, 6 steps): 20 s on 4 vCPUs (Intel Xeon 6975P-C).", "r²SCAN single point, 2 runs: 3 s (13 atoms, 4×4×4 k-mesh) and 22 s (26 atoms, 16 k-points, cell with vacuum) on 4 vCPUs (Intel Xeon 6975P-C).", "r²SCAN relaxation in a fixed cell, 5 runs (cell with vacuum): from 13 s (39 atoms, 9 k-points, 5 steps) to 3.1 min (130 atoms, 6 k-points, 6 steps) on 16 vCPUs, summing to 9.7 min.", "r²SCAN single point, 7 runs (cell with vacuum): from 23 s (78 atoms, 6 k-points) to 2.9 min (130 atoms, 8 k-points) on 16 vCPUs, summing to 6.0 min.", "r²SCAN single point, 3 runs (26 atoms): from 27 s (36 k-points) to 34 s (48 k-points) on 4 vCPUs (Intel Xeon), summing to 90 s.", "r²SCAN single point with band energies, 3 runs (cell with vacuum): from 77 s (39 atoms, 16 k-points, bands at 38 k-points) to 3.8 min (130 atoms, 8 k-points, bands at 22 k-points) on 16 vCPUs, summing to 8.2 min.", "r²SCAN single point with band energies, 2 runs (13 atoms, bands at 1 k-point): 7 s (36 k-points) and 8 s (49 k-points) on 4 vCPUs (Intel Xeon).", "HSE06 single point with band energies (13 atoms, 36 k-points, bands at 1 k-point): 15 s on 16 vCPUs (Intel Xeon).", "HSE06 single point, 3 runs (cell with vacuum): from 56 s (26 atoms, 9 k-points) to 4.1 min (78 atoms, 4 k-points) on 16 vCPUs (Intel Xeon), summing to 7.0 min.", "Together these used 14 vCPU-hours.", "These runs were for 3 cuts of its faces together."]}}